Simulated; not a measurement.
{"property": "core-level binding energies and their shifts (XPS)", "surface": "amorphous SiO₂ with 4.1 Si–CH₃ per nm²", "species": "IMe (1,3-dimethylimidazol-2-ylidene), adsorbed whole. 1 of its C is bonded to 1 Si of the surface.", "structure_from": "r²SCAN+rVV10 in our DFT code relaxed it, after a search with a learned potential. It's the lowest structure found in which the adsorbate stays whole, and its reactions, which may lead lower, weren't searched for. In that functional it lies at -1.04 eV from the clean slab and the free adsorbate.", "series": ["Core levels after adsorption of IMe on the metals, nitrides and oxides that meet in selective deposition, changing the surface", "Core levels after adsorption of IMe on amorphous SiO₂, changing how the surface is ended"], "slab": "The slab was cut from a glass that the learned potential PET-MAD-S 1.6 quenched from the melt, and that r²SCAN+rVV10 relaxed to zero stress. Its lower part is held, and the cut bonds there are capped with H or OH. That potential chose which silanols to condense, and annealed the top, and r²SCAN+rVV10 then chose among several forms. CH₃ took the place of every silanol's OH, and one Si bears two. Here its cell has 54 O, 29 Si, 32 H, 11 C and 2 N in all, on 1.45 nm², which makes 0.69 of the added species per nm². This is one patch of 1.5 nm² of one glass, whose sites differ from each other and from other patches'. It has strained small rings, and hollows about 5 Å deep. Its CH₃ are crowded, so taking one off can also release strain.", "definition": "A binding energy is the energy that takes one electron out of that atom's core shell, with the other electrons relaxed and the nuclei held, as in the main line of an X-ray photoelectron spectrum (XPS). It counts from the clean face's vacuum level, with the substrate's own lines held where they are on the clean face, as spectra are aligned in practice. A measured spectrum counts from the sample's Fermi level, and so lies several eV lower, so it's the distances between the lines here, the substrate's included, that compare with one. A shift is this line less the other, so that a positive one is a higher binding energy. Its initial-state part is the change in the depth of the shell's Kohn–Sham level without a hole, and its final-state part is the rest, which is negative where the hole is better screened. Satellites, multiplets and vibrations are left out.", "method": "Plane-wave PAW DFT in VASP 6.6.1, in r²SCAN, HSE06 and PBEsol, all on that one structure, with a cutoff of 450 eV, real-space projectors, Gaussian smearing of 0.05 eV, the Γ point, and the Coulomb kernel cut off across the vacuum. The PAW files are O, Si_GW, H, C and N_GW. Each energy is the difference of two self-consistent total energies, with and without the hole (ΔSCF). The hole is spherical and has no spin, and the rest of the core is frozen. The runs have no spin. The electron leaves the slab. Our own classical correction turns the thin slab, with a hole in every cell, into a thick solid with one hole. It treats the hole as a charge in a layered dielectric (after Komsa and Pasquarello, Phys. Rev. Lett. 110, 095505, 2013), whose permittivity is the slab's own answer to a field in r²SCAN. With a hole the bands' fillings are held, with few or no empty bands, so VASP's warnings of too few bands and of their order are expected. The energy is minimised until a step gains under 3 meV, or for at most 16 steps (twice, if those still gain over 30), in PBEsol from the ground state's orbitals, and then in each other functional from the last one's. That aims at the state which grows out of the ground state, though where the hole pulls an empty level down, electrons can drift into it. Charges are Bader's, from critic2, and count the hole's own. They're only a rough guide to a shift, since a hole makes its atom's basin swell, and the border between two atoms of one element moves easily. So a species' gain of Bader electrons overstates what the hole draws from the slab, most of all where its atom is bonded to the surface. A bond here is a distance within about 0.4 Å of the sum of two covalent radii.", "scale": "The calculation gives only differences, so each functional is made to match one measured line of each element, which no shift depends on: C 1s at 290.84 eV in CH4 gas (as given by Wang and Chong, 2025); N 1s at 405.52 eV in NH3 gas (as given by Jana and Herbert, 2023); Si 2p3/2 at 107.1 eV in SiH4 gas (our estimate from the 107.3 eV that Ozaki et al., 2016 give for Si 2p, which we take for the doublet's centre); O 1s at 539.9 eV in H2O gas (as given by Ozaki et al., 2016).", "known_errors": "Our lab check was on OH, water and small molecules on oxides, half of them on TiO₂. r²SCAN missed 14 measured shifts between two lines of one element in one sample by 0.30 eV on average, or 11% of their mean size (HSE06 by 0.31 eV and PBEsol by 0.29 eV), and by 1.1 at most, and had the right sign in 14 of the 14 of 0.2 eV or more. It missed 4 distances between lines of unlike elements by 0.34 eV on average, or 0.16% (HSE06 by 0.26 eV and PBEsol by 0.53 eV), and by 0.5 at most. That met our own marks. It had no case like this one, with such a species on this sort of substrate, so these values' errors may be larger. On the molecules by which we chose the PAW files, r²SCAN's shifts differed on average from those of all-electron PySCF, whose whole core relaxes, by 0.05 eV for C (1%; 10 molecules; 0.03 eV in the final-state part alone), 0.04 eV for N (1%; 8 molecules; 0.02 eV in the final-state part alone), 0.18 eV for Si (7%; 6 molecules; 0.11 eV in the final-state part alone) and 0.03 eV for O (2%; 8 molecules; 0.05 eV in the final-state part alone). In tests on a few insulators and semiconductors, a line moved by 0.03 eV on average and 0.16 at most with the holes twice as far apart, at the same coverage (21 holes, in PBEsol); by 0.03 eV on average and 0.10 at most with a thicker slab (9 holes, in PBEsol); by 0.01 eV on average and 0.08 at most with a finer k-mesh (15 holes, in PBEsol); by 0.03 eV on average and 0.13 at most with a cutoff of 600 eV and exact projectors (9 holes, in r²SCAN). Between our thin slabs of one compound, the distance of the substrate's own lines from each other varies by up to about 0.4 eV (0.7 in SrTiO₃). No shift of a surface species from a free molecule was checked against measurements, and such a one also has the error of the face's vacuum level. The lines are for this coverage, and include the field of the species in the other cells. In three PBEsol tests outside metals, a quarter of the coverage moved a line by 0.14 to 0.37 eV, or 14 to 27% of the species' change to the vacuum level. A line also depends on its structure: bonds 0.02 Å shorter moved one molecule's Hf 4f by 0.22 eV.", "substrate": {"about": "Its own lines are of a hole on one atom near the clean slab's middle, which is only 5 Å under its outermost atoms, moved by their initial-state shifts to the mean of that element's atoms there.", "binding_energy_eV": {"Si 2p3/2": {"r²SCAN": 108.09, "HSE06": 108.1, "PBEsol": 107.83}, "O 1s": {"r²SCAN": 537.34, "HSE06": 537.28, "PBEsol": 537.31}}, "standard_deviation_of_those_atoms'_levels_in_r²SCAN_eV": {"Si": 0.22, "O": 0.18}, "electronic_permittivity_in_the_slab's_middle_in_r²SCAN": 2.3, "change_of_the_vacuum_level_from_the_clean_face's_in_r²SCAN_eV": -0.77}, "lines": [{"line": "C 1s", "atom": "C1", "which_is": "C in IMe, bonded to 2 N, and to Si of the surface", "atoms_like_it_with_itself": 1, "bond_lengths_ang": {"N": [1.36, 1.36], "surface Si": [2.02]}, "height_over_the_clean_face's_outermost_heavy_atom_ang": -1.8, "binding_energy_eV": {"r²SCAN": 291.42, "HSE06": 291.61, "PBEsol": 291.45}, "shifts": [{"from": "free IMe's C bonded to 2 N", "eV": {"r²SCAN": 1.37, "HSE06": 1.37, "PBEsol": 1.26}, "initial-state_part_in_r²SCAN_eV": 2.4, "final-state_part_in_r²SCAN_eV": -1.03}], "in_r²SCAN": {"bader_charge_without_and_with_the_hole_e": [0.62, -0.22], "species'_gain_of_bader_electrons_with_the_hole": 0.19, "correction_for_the_hole's_images_already_included_eV": 2.22}}, {"line": "N 1s", "atom": "N2", "which_is": "N in IMe, bonded to 3 C", "atoms_like_it_with_itself": 2, "bond_lengths_ang": {"C": [1.36, 1.37, 1.46]}, "height_over_the_clean_face's_outermost_heavy_atom_ang": -1.1, "binding_energy_eV": {"r²SCAN": 406.55, "HSE06": 406.59, "PBEsol": 406.58}, "shifts": [{"from": "free IMe's N bonded to 3 C", "eV": {"r²SCAN": 0.74, "HSE06": 0.75, "PBEsol": 0.62}, "initial-state_part_in_r²SCAN_eV": 1.71, "final-state_part_in_r²SCAN_eV": -0.97}], "in_r²SCAN": {"bader_charge_without_and_with_the_hole_e": [-1.32, -1.21], "species'_gain_of_bader_electrons_with_the_hole": 0.16, "correction_for_the_hole's_images_already_included_eV": 2.23}}, {"line": "C 1s", "atom": "C3", "which_is": "C in IMe, bonded to 3 H and N", "atoms_like_it_with_itself": 2, "bond_lengths_ang": {"H": [1.08, 1.09, 1.09], "N": [1.45]}, "height_over_the_clean_face's_outermost_heavy_atom_ang": -1.4, "binding_energy_eV": {"r²SCAN": 291.3, "HSE06": 291.32, "PBEsol": 291.18}, "shifts": [{"from": "free IMe's C bonded to 3 H and N", "eV": {"r²SCAN": -0.45, "HSE06": -0.45, "PBEsol": -0.55}, "initial-state_part_in_r²SCAN_eV": 0.57, "final-state_part_in_r²SCAN_eV": -1.02}], "in_r²SCAN": {"bader_charge_without_and_with_the_hole_e": [0.3, -0.75], "species'_gain_of_bader_electrons_with_the_hole": 0.12, "range_of_the_like_atoms'_initial-state_shifts_from_this_one_eV": [0.0, 0.21], "correction_for_the_hole's_images_already_included_eV": 2.19}}, {"line": "C 1s", "atom": "C4", "which_is": "C in IMe, bonded to H, C and N", "atoms_like_it_with_itself": 2, "bond_lengths_ang": {"H": [1.08], "C": [1.35], "N": [1.37]}, "height_over_the_clean_face's_outermost_heavy_atom_ang": 0.1, "binding_energy_eV": {"r²SCAN": 291.39, "HSE06": 291.47, "PBEsol": 291.38}, "shifts": [{"from": "free IMe's C bonded to H, C and N", "eV": {"r²SCAN": 0.51, "HSE06": 0.52, "PBEsol": 0.42}, "initial-state_part_in_r²SCAN_eV": 1.34, "final-state_part_in_r²SCAN_eV": -0.83}], "in_r²SCAN": {"bader_charge_without_and_with_the_hole_e": [0.39, -0.8], "species'_gain_of_bader_electrons_with_the_hole": 0.14, "correction_for_the_hole's_images_already_included_eV": 2.27}}, {"line": "Si 2p3/2", "atom": "Si5", "which_is": "surface Si bonded to 4 O, and to C of the species", "atoms_like_it_with_itself": 1, "bond_lengths_ang": {"O": [1.67, 1.7, 1.7, 1.72], "species C": [2.02]}, "height_over_the_clean_face's_outermost_heavy_atom_ang": -3.3, "binding_energy_eV": {"r²SCAN": 107.69, "HSE06": 107.74, "PBEsol": 107.44}, "shifts": [{"from": "the substrate's own line", "eV": {"r²SCAN": -0.4, "HSE06": -0.37, "PBEsol": -0.39}, "initial-state_part_in_r²SCAN_eV": -0.04, "final-state_part_in_r²SCAN_eV": -0.36}], "in_r²SCAN": {"bader_charge_without_and_with_the_hole_e": [3.2, 3.22], "correction_for_the_hole's_images_already_included_eV": 2.13}}], "agreement_of_the_functionals": {"shifts_whose_sign_they_agree_on": 5, "shifts_whose_sign_they_disagree_on": 0, "their_mean_span": "0.10 eV, or 14% of the shifts' mean size"}, "clean_face's_top_atoms'_binding_energies_in_r²SCAN_eV": ["C bonded to 3 H and Si, 0.7 Å deep: 289.31", "Si bonded to 3 O and C, 1.6 Å deep: 107.43", "Si bonded to 2 O and 2 C, 1.8 Å deep: 106.66", "Si bonded to 4 O, 2.1 Å deep: 108.08"], "structure": {"about": "In Å, with z along the outward normal. The atoms with lines are numbered, and the rest of the species and the slab's nearest atoms follow.", "cell_ang": [[12.048, 0.0, 0.0], [-0.184, 12.041, 0.0], [0.0, 0.0, 22.0]], "atoms": ["C1 0.00 0.00 0.00", "N2 -0.29 -1.13 0.70", "C3 1.75 1.77 0.34", "C4 1.31 -0.15 1.83", "Si5 -1.16 0.68 -1.50", "N 0.99 0.59 0.71", "C 0.50 -1.23 1.82", "C -1.30 -2.14 0.42", "H 2.03 2.31 1.24", "H 2.64 1.48 -0.21", "H 1.11 2.39 -0.27", "H 2.07 0.17 2.52", "H 0.40 -2.05 2.51", "H -0.91 -2.87 -0.28", "H -1.55 -2.62 1.36", "H -2.19 -1.68 0.00", "O -2.64 0.62 -0.73", "O -1.08 -0.91 -2.09", "O -0.76 2.25 -0.96", "O -1.15 1.30 -3.10", "O 1.22 4.00 -1.86", "H 3.91 0.28 1.21", "H -4.30 -1.00 -0.56", "H -3.62 -3.59 1.82", "H -2.50 -4.78 1.11", "O -0.91 -3.42 -2.62", "H 4.49 1.95 1.34", "O 3.69 2.68 -2.18", "H -3.36 -0.72 2.03", "H 3.31 -2.01 1.70", "C 4.79 0.91 1.31", "C -3.55 -4.55 1.31", "Si 2.23 3.10 -2.76", "Si 0.62 5.10 -0.81", "O -0.64 4.57 0.07", "H 4.34 3.79 0.05", "O 1.44 1.71 -3.07", "H -2.05 0.37 2.45", "O -4.08 -3.48 -1.32", "Si -1.67 3.39 -0.31"]}, "run_times": ["the ground state of a slab in VASP, in PBEsol and then r²SCAN and then HSE06, with its answer to a field (128 atoms): 687 s on 16 vCPUs (Intel Xeon).", "a core hole of a slab in VASP, in PBEsol and then r²SCAN and then HSE06, 5 runs (128 atoms): 511 to 698 s each on 16 vCPUs (AMD EPYC, Intel Xeon)."]}